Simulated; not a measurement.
{"material": "PbSnO₃/Sr₀.₅Ca₀.₅Zr₀.₅Sn₀.₅O₃ on PbSnO₃(001)", "family": "junctions of perovskite oxides", "design": {"substrate": "PbSnO3", "face": "001", "first": "PbSnO3", "second": "Sr0.5Ca0.5Zr0.5Sn0.5O3"}, "junction": "PbSnO₃/Sr₀.₅Ca₀.₅Zr₀.₅Sn₀.₅O₃ on PbSnO₃(001)", "structure": "perovskite", "substrate": "PbSnO₃", "face": "(001)", "method": {"program": "dft", "version": "0.2.0 for most permittivities and relaxations of superlattices", "settings": "PAW at 520 eV. Each layer is relaxed in r²SCAN as a strained bulk crystal. Its band edges are those of a dielectric-dependent hybrid, which is PBE0 with its share of exact exchange set once to the inverse of the layer's electronic permittivity in r²SCAN. r²SCAN adds the shifts from a finer k-mesh and from spin–orbit coupling. The potentials at the atoms of an r²SCAN superlattice line up the two layers, whose middles are held while the interfaces relax, and the barriers are the mean of its two interfaces'."}, "check_against_measurements": {"summary": "The barrier for holes was compared with five measured junctions (Schafranek et al., 2011; Treske et al., 2015; Baniecki et al., 2017; Kim et al., 2019; Hoffmann et al., 2026), which are too few for a verdict. Two of the five are photoemission values that their authors think 0.3 and 0.4 eV too small, and two more junctions were left out since laboratories disagree. Its mean error was 0.58 eV in a value, more than the measured values' mean size of 0.34 eV, and 0.43 eV in a change between two junctions, which beats predicting no change (0.73 eV) only through one of the five. Two barriers calculated as 1.1 eV were measured as 0.16 and 0.30 eV, and one calculated as −0.54 eV as 0.15 eV. HSE06, which hadn't been chosen beforehand, did better on the same five, with 0.37 eV in a value and 0.16 eV in a change. The barrier for electrons did worse than predicting no change, with a mean error of 1.2 eV on six junctions, whose values were derived from valence offsets and gaps, or from tunnelling fits that their authors call underestimates (Kim et al., 2017 and 2019; Cho et al., 2021). Alloys and the gaps are unchecked.", "properties": {"barrier for holes": {"bar": "missed, with too few cases, an error in a change of 0.43 eV, against a bar of 0.35 and 0.73 for predicting no change, and an error in a value of 0.58 eV, against a bar of 0.17", "least_change_taken_as_resolved": "0.75 eV"}}, "failed": {"barrier for electrons": "an error in a change of 0.83 eV, against a bar of 0.13 and 0.27 for predicting no change"}}, "warnings": "An alloy is one small ordered cell, the interfaces are undoped, and the atoms don't vibrate. Whether a layer could be grown, or would relax its strain, separate or take another structure, is untested. Each bulk layer keeps a centre of inversion, so a ferroelectric is calculated unpolarised. The superlattice's free planes can polarise. In five junctions with a titanate, barring their moves in the plane changed the r²SCAN line-up by up to 0.05 eV. Relaxed in the DFT code's r²SCAN, eleven alloys' lattice constants lay from 0.1% below to 0.8% above the interpolated ones, so an alloy's strains can be out by that much. Two B cations in equal amounts are in rock-salt order, whose gap may be far from a random alloy's. The layers share an AO plane at one interface and a BO₂ plane at the other, and the barriers are the mean of the two. Those planes leave no charge even where the cations' valences differ, so any electron gas is left out.", "definitions": "The barrier for electrons is the second layer's conduction edge less the first's, and that for holes is the first's valence edge less the second's. Of the four methods, the last is the result, and the only one that the check against measurements speaks of. The substrate only sets the lattice in the plane. Strain is positive under tension, against a lattice that in an alloy is interpolated linearly between calculated ones.", "barriers_from_the_first_layer_into_the_second_eV": {"r²SCAN": {"electrons": 1.834, "holes": 0.684}, "HSE06": {"electrons": 1.999, "holes": 0.902}, "dielectric-dependent hybrid": {"electrons": 2.229, "holes": 1.271}, "that hybrid with spin–orbit coupling": {"electrons": 2.263, "holes": 1.257}}, "calculated_alignment": "straddling (type I)", "layers": [{"material": "PbSnO₃", "is_an_ordered_model_of_an_alloy": false, "strains_along_the_cell_vectors_in_the_plane_percent": [0.0, 0.0], "principal_strains_in_the_plane_percent": [0.0, 0.0], "strain_along_the_growth_percent": -0.24, "mean_bonds_A": {"Sn–O": 2.066}, "mean_B_O_B_angles_degrees": {"in the plane": 160.4, "across the plane": 159.3}, "electronic_permittivity_r2scan": 5.58, "share_of_exact_exchange": 0.179, "orbitals_of_the_edges_r2scan": {"valence": {"O 2p": 0.794, "Pb 6s": 0.194, "Pb 6p": 0.005}, "conduction": {"O 2s": 0.125, "O 2p": 0.263, "Sn 5s": 0.56, "Pb 6s": 0.045, "Pb 6p": 0.006}}, "gap_eV": {"r²SCAN": 2.191, "HSE06": 2.878, "dielectric-dependent hybrid": 3.022, "that hybrid with spin–orbit coupling": 3.003}, "structure_before_relaxing_A": {"symbols": ["O", "O", "O", "O", "O", "O", "O", "O", "O", "O", "O", "O", "Sn", "Sn", "Sn", "Sn", "Pb", "Pb", "Pb", "Pb"], "cell": [[5.759, 0.0, 0.0], [0.0, 5.759, 0.0], [0.0, 0.0, 8.144]], "positions": [[1.295775, 1.583725, -0.203611], [4.175275, 1.295775, 0.203611], [1.583725, 4.463225, -0.203611], [4.463225, 4.175275, 0.203611], [0.287934, 0.0, 2.036], [2.591566, 2.8795, 2.036], [1.295775, 1.583725, 4.275611], [4.175275, 1.295775, 3.868389], [1.583725, 4.463225, 4.275611], [4.463225, 4.175275, 3.868389], [-0.287934, 0.0, 6.108], [3.167434, 2.8795, 6.108], [0.0, 0.0, 0.0], [2.8795, 2.8795, 0.0], [0.0, 0.0, 4.072], [2.8795, 2.8795, 4.072], [2.8795, 0.0, 2.036], [0.0, 2.8795, 2.036], [2.8795, 0.0, 6.108], [0.0, 2.8795, 6.108]]}, "structure_after_relaxing_A": {"symbols": ["O", "O", "O", "O", "O", "O", "O", "O", "O", "O", "O", "O", "Sn", "Sn", "Sn", "Sn", "Pb", "Pb", "Pb", "Pb"], "cell": [[5.759, 0.0, 0.0], [0.0, 5.759, 0.0], [0.0, 0.0, 8.124748]], "positions": [[1.300225, 1.57681, 7.831419], [4.179725, 1.30269, 0.293329], [1.579275, 4.45631, 7.831419], [4.458775, 4.18219, 0.293329], [0.369822, 0.029134, 2.031187], [2.509678, 2.908634, 2.031187], [1.300225, 1.57681, 4.355703], [4.179725, 1.30269, 3.769045], [1.579275, 4.45631, 4.355703], [4.458775, 4.18219, 3.769045], [5.389178, -0.029134, 6.093561], [3.249322, 2.850366, 6.093561], [0.0, -0.0, 0.0], [2.8795, 2.8795, 0.0], [0.0, -0.0, 4.062374], [2.8795, 2.8795, 4.062374], [2.92934, -0.06949, 2.031187], [-0.04984, 2.81001, 2.031187], [2.82966, 0.06949, 6.093561], [0.04984, 2.94899, 6.093561]]}}, {"material": "Sr₀.₅Ca₀.₅Zr₀.₅Sn₀.₅O₃", "is_an_ordered_model_of_an_alloy": true, "strains_along_the_cell_vectors_in_the_plane_percent": [1.04, 1.04], "principal_strains_in_the_plane_percent": [1.04, 1.04], "strain_along_the_growth_percent": -0.48, "mean_bonds_A": {"Zr–O": 2.1, "Sn–O": 2.074}, "mean_B_O_B_angles_degrees": {"in the plane": 153.2, "across the plane": 150.9}, "electronic_permittivity_r2scan": 4.03, "share_of_exact_exchange": 0.248, "orbitals_of_the_edges_r2scan": {"valence": {"O 2p": 0.985}, "conduction": {"O 2s": 0.098, "O 2p": 0.111, "Zr 5s": 0.011, "Zr 4d": 0.476, "Sn 5s": 0.301}}, "gap_eV": {"r²SCAN": 4.709, "HSE06": 5.779, "dielectric-dependent hybrid": 6.521, "that hybrid with spin–orbit coupling": 6.523}, "structure_before_relaxing_A": {"symbols": ["O", "O", "O", "O", "O", "O", "O", "O", "O", "O", "O", "O", "Zr", "Sn", "Sn", "Zr", "Sr", "Ca", "Sr", "Ca"], "cell": [[5.759, 0.0, 0.0], [0.0, 5.759, 0.0], [0.0, 0.0, 8.011348]], "positions": [[1.295775, 1.583725, -0.200284], [4.175275, 1.295775, 0.200284], [1.583725, 4.463225, -0.200284], [4.463225, 4.175275, 0.200284], [0.287949, 0.0, 2.002837], [2.591551, 2.8795, 2.002837], [1.295775, 1.583725, 4.205958], [4.175275, 1.295775, 3.80539], [1.583725, 4.463225, 4.205958], [4.463225, 4.175275, 3.80539], [-0.287949, 0.0, 6.008511], [3.167449, 2.8795, 6.008511], [0.0, 0.0, 0.0], [2.8795, 2.8795, 0.0], [0.0, 0.0, 4.005674], [2.8795, 2.8795, 4.005674], [2.8795, 0.0, 2.002837], [0.0, 2.8795, 2.002837], [2.8795, 0.0, 6.008511], [0.0, 2.8795, 6.008511]]}, "structure_after_relaxing_A": {"symbols": ["O", "O", "O", "O", "O", "O", "O", "O", "O", "O", "O", "O", "Zr", "Sn", "Sn", "Zr", "Sr", "Ca", "Sr", "Ca"], "cell": [[5.759, 0.0, 0.0], [0.0, 5.759, 0.0], [-0.007326, 0.000227, 8.022168]], "positions": [[1.195427, 1.693939, 7.603808], [4.079783, 1.220223, 0.282201], [1.671891, 4.539003, 7.739967], [4.556247, 4.065287, 0.41836], [0.431803, 0.253788, 2.022138], [2.33884, 2.921801, 1.988768], [1.176841, 1.681479, 4.420674], [4.099061, 1.208732, 3.721633], [1.652613, 4.550495, 4.300535], [4.574833, 4.077747, 3.601494], [5.319871, -0.253561, 6.000031], [3.412834, 2.837425, 6.0334], [-0.0, -0.0, 0.0], [2.8795, 2.8795, 0.0], [-0.003663, 0.000113, 4.011084], [2.875837, 2.879613, 4.011084], [2.912617, -0.195091, 1.999358], [-0.041602, 2.661273, 2.015746], [2.839057, 0.195317, 6.02281], [0.034276, 3.097953, 6.006422]]}}], "superlattice": {"thicknesses_A": {"PbSnO₃": 22.3, "Sr₀.₅Ca₀.₅Zr₀.₅Sn₀.₅O₃": 26.1}, "atoms_held": [1, 3, 6, 8, 11, 14, 17, 20, 23, 26, 29, 31, 34, 36, 39, 42, 45, 48, 51, 53, 56, 59, 63, 66, 70, 73, 76, 79, 82, 85, 89, 92, 95, 98, 102, 105, 108, 111, 115, 118], "structure_before_relaxing_A": {"symbols": ["O", "O", "O", "O", "O", "O", "O", "O", "O", "O", "O", "O", "O", "O", "O", "O", "O", "O", "O", "O", "O", "O", "O", "O", "O", "O", "O", "O", "O", "O", "O", "O", "O", "Sn", "Sn", "Sn", "Sn", "Sn", "Sn", "Sn", "Sn", "Sn", "Sn", "Sn", "Pb", "Pb", "Pb", "Pb", "Pb", "Pb", "Pb", "Pb", "Pb", "Pb", "Pb", "O", "O", "O", "O", "O", "O", "O", "O", "O", "O", "O", "O", "O", "O", "O", "O", "O", "O", "O", "O", "O", "O", "O", "O", "O", "O", "O", "O", "O", "O", "O", "O", "O", "O", "O", "O", "O", "O", "O", "Zr", "Zr", "Zr", "Sn", "Sn", "Sn", "Sn", "Sn", "Sn", "Sn", "Zr", "Zr", "Zr", "Sr", "Sr", "Sr", "Ca", "Ca", "Ca", "Sr", "Sr", "Sr", "Sr", "Ca", "Ca", "Ca"], "cell": [[5.759, 0.0, 0.0], [0.0, 5.759, 0.0], [-0.02381, 0.000738, 48.415103]], "positions": [[1.276416, 1.577548, 48.121774], [1.300225, 1.57681, 7.831419], [1.300225, 1.57681, 15.956167], [4.179725, 1.30269, 8.418077], [4.179725, 1.30269, 16.542825], [1.555465, 4.457048, 48.121774], [1.579275, 4.45631, 7.831419], [1.579275, 4.45631, 15.956167], [4.458775, 4.18219, 8.418077], [4.458775, 4.18219, 16.542825], [0.369822, 0.029134, 2.031187], [0.369822, 0.029134, 10.155935], [0.369822, 0.029134, 18.280683], [2.509678, 2.908634, 2.031187], [2.509678, 2.908634, 10.155935], [2.509678, 2.908634, 18.280683], [1.300225, 1.57681, 4.355703], [1.300225, 1.57681, 12.480451], [1.300225, 1.57681, 20.605199], [4.179725, 1.30269, 3.769045], [4.179725, 1.30269, 11.893793], [4.179725, 1.30269, 20.018541], [1.579275, 4.45631, 4.355703], [1.579275, 4.45631, 12.480451], [1.579275, 4.45631, 20.605199], [4.458775, 4.18219, 3.769045], [4.458775, 4.18219, 11.893793], [4.458775, 4.18219, 20.018541], [5.389178, 5.729866, 6.093561], [5.389178, 5.729866, 14.218309], [3.249322, 2.850366, 6.093561], [3.249322, 2.850366, 14.218309], [3.249322, 2.850366, 22.343057], [0.0, 0.0, 0.0], [0.0, 5.759, 8.124748], [0.0, 5.759, 16.249496], [2.8795, 2.8795, 8.124748], [2.8795, 2.8795, 16.249496], [0.0, 5.759, 4.062374], [0.0, 5.759, 12.187122], [0.0, 5.759, 20.31187], [2.8795, 2.8795, 4.062374], [2.8795, 2.8795, 12.187122], [2.8795, 2.8795, 20.31187], [2.92934, 5.68951, 2.031187], [2.92934, 5.68951, 10.155935], [2.92934, 5.68951, 18.280683], [5.70916, 2.81001, 2.031187], [5.70916, 2.81001, 10.155935], [5.70916, 2.81001, 18.280683], [2.82966, 0.06949, 6.093561], [2.82966, 0.06949, 14.218309], [0.04984, 2.94899, 6.093561], [0.04984, 2.94899, 14.218309], [0.04984, 2.94899, 22.343057], [1.200922, 1.693769, 23.930239], [1.193596, 1.693996, 31.952407], [1.18627, 1.694223, 39.974575], [4.077952, 1.22028, 24.6308], [4.070626, 1.220507, 32.652968], [4.0633, 1.220734, 40.675136], [4.079783, 1.220223, 0.282201], [1.677386, 4.538833, 24.066398], [1.67006, 4.53906, 32.088566], [1.662734, 4.539287, 40.110734], [4.554416, 4.065344, 24.766959], [4.54709, 4.065571, 32.789127], [4.539764, 4.065798, 40.811295], [4.556247, 4.065287, 0.41836], [0.429972, 0.253845, 26.370737], [0.422646, 0.254072, 34.392905], [0.41532, 0.254299, 42.415073], [2.337008, 2.921858, 26.337367], [2.329682, 2.922085, 34.359535], [2.322356, 2.922312, 42.381703], [1.175009, 1.681536, 28.769273], [1.167683, 1.681763, 36.791441], [1.160358, 1.68199, 44.813609], [4.097229, 1.208789, 28.070232], [4.089903, 1.209016, 36.0924], [4.082577, 1.209243, 44.114568], [1.650782, 4.550552, 28.649134], [1.643456, 4.550779, 36.671302], [1.63613, 4.551006, 44.69347], [4.573002, 4.077804, 27.950093], [4.565676, 4.078031, 35.972261], [4.55835, 4.078258, 43.994429], [5.325366, 5.505269, 22.326462], [5.31804, 5.505496, 30.34863], [5.310714, 5.505723, 38.370798], [5.303387, 5.50595, 46.392966], [3.411002, 2.837482, 30.381999], [3.403676, 2.837709, 38.404167], [3.39635, 2.837936, 46.426335], [-0.001831, 5.759057, 24.348599], [-0.009157, 5.759284, 32.370767], [-0.016483, 5.759511, 40.392935], [2.877668, 2.879557, 24.348599], [2.870343, 2.879784, 32.370767], [2.863017, 2.880011, 40.392935], [2.8795, 2.8795, -0.0], [-0.005494, 5.75917, 28.359683], [-0.01282, 5.759397, 36.381851], [-0.020146, 5.759624, 44.404019], [2.874006, 2.87967, 28.359683], [2.86668, 2.879897, 36.381851], [2.859354, 2.880124, 44.404019], [2.910785, 5.563966, 26.347957], [2.90346, 5.564193, 34.370125], [2.896134, 5.56442, 42.392293], [5.715567, 2.66133, 26.364345], [5.708241, 2.661557, 34.386513], [5.700915, 2.661784, 42.408681], [2.844552, 0.195147, 22.349241], [2.837226, 0.195374, 30.371409], [2.8299, 0.195601, 38.393577], [2.822574, 0.195828, 46.415745], [0.032445, 3.09801, 30.355021], [0.025119, 3.098237, 38.377189], [0.017793, 3.098464, 46.399357]]}, "structure_after_relaxing_A": {"symbols": ["O", "O", "O", "O", "O", "O", "O", "O", "O", "O", "O", "O", "O", "O", "O", "O", "O", "O", "O", "O", "O", "O", "O", "O", "O", "O", "O", "O", "O", "O", "O", "O", "O", "Sn", "Sn", "Sn", "Sn", "Sn", "Sn", "Sn", "Sn", "Sn", "Sn", "Sn", "Pb", "Pb", "Pb", "Pb", "Pb", "Pb", "Pb", "Pb", "Pb", "Pb", "Pb", "O", "O", "O", "O", "O", "O", "O", "O", "O", "O", "O", "O", "O", "O", "O", "O", "O", "O", "O", "O", "O", "O", "O", "O", "O", "O", "O", "O", "O", "O", "O", "O", "O", "O", "O", "O", "O", "O", "O", "Zr", "Zr", "Zr", "Sn", "Sn", "Sn", "Sn", "Sn", "Sn", "Sn", "Zr", "Zr", "Zr", "Sr", "Sr", "Sr", "Ca", "Ca", "Ca", "Sr", "Sr", "Sr", "Sr", "Ca", "Ca", "Ca"], "cell": [[5.759, 0.0, 0.0], [0.0, 5.759, 0.0], [-0.02381, 0.000738, 48.415103]], "positions": [[1.188145, 1.64433, 48.009511], [1.300225, 1.57681, 7.831419], [1.306141, 1.572091, 15.948569], [4.179725, 1.30269, 8.418077], [4.188856, 1.311128, 16.53952], [1.557601, 4.459278, 48.058889], [1.579275, 4.45631, 7.831419], [1.572767, 4.449531, 15.95151], [4.458775, 4.18219, 8.418077], [4.46225, 4.181568, 16.539019], [0.372142, 0.011128, 2.01634], [0.369822, 0.029134, 10.155935], [0.368822, 0.048133, 18.273581], [2.50217, 2.849615, 2.020372], [2.509678, 2.908634, 10.155935], [2.503162, 2.875917, 18.272678], [1.315365, 1.556902, 4.367599], [1.300225, 1.57681, 12.480451], [1.303263, 1.576288, 20.622618], [4.175336, 1.291326, 3.768747], [4.179725, 1.30269, 11.893793], [4.144106, 1.273725, 20.043431], [1.569309, 4.438908, 4.3505], [1.579275, 4.45631, 12.480451], [1.611119, 4.486871, 20.600977], [4.460523, 4.176371, 3.758826], [4.458775, 4.18219, 11.893793], [4.465296, 4.173772, 19.993274], [5.391783, 5.720188, 6.090137], [5.389178, 5.729866, 14.218309], [3.250161, 2.851691, 6.090721], [3.249322, 2.850366, 14.218309], [3.280842, 2.817098, 22.324915], [0.000463, 0.010017, -0.015378], [0.0, 5.759, 8.124748], [0.001238, 5.758315, 16.244119], [2.8795, 2.8795, 8.124748], [2.879971, 2.882921, 16.245713], [0.003526, 5.758407, 4.056423], [-0.0, 5.759, 12.187122], [0.004936, 5.748685, 20.297096], [2.879044, 2.874677, 4.058117], [2.8795, 2.8795, 12.187122], [2.876403, 2.89911, 20.30014], [2.940475, 5.716954, 2.041367], [2.92934, 5.68951, 10.155935], [2.9311, 5.719871, 18.284878], [5.710696, 2.84664, 2.011791], [5.70916, 2.81001, 10.155935], [5.70954, 2.803748, 18.260639], [2.827801, 0.066466, 6.091017], [2.82966, 0.06949, 14.218309], [0.051529, 2.951018, 6.092419], [0.04984, 2.94899, 14.218309], [0.051506, 2.907781, 22.320978], [1.282243, 1.630174, 24.039028], [1.193596, 1.693996, 31.952407], [1.185871, 1.695601, 39.974477], [4.135355, 1.265829, 24.642614], [4.070626, 1.220507, 32.652968], [4.060491, 1.220767, 40.67397], [4.08309, 1.204823, 0.250557], [1.712709, 4.554079, 24.111642], [1.67006, 4.53906, 32.088566], [1.662621, 4.541237, 40.114348], [4.539067, 4.086718, 24.764069], [4.54709, 4.065571, 32.789127], [4.539258, 4.067, 40.819293], [4.51357, 4.114662, 0.290699], [0.420574, 0.238036, 26.38318], [0.422646, 0.254072, 34.392905], [0.410287, 0.260091, 42.418908], [2.345709, 2.926948, 26.354547], [2.329682, 2.922085, 34.359535], [2.324607, 2.922594, 42.383919], [1.173328, 1.682705, 28.766827], [1.167683, 1.681763, 36.791441], [1.146799, 1.700396, 44.813734], [4.100494, 1.211403, 28.077483], [4.089903, 1.209016, 36.0924], [4.078382, 1.215409, 44.11818], [1.653083, 4.553177, 28.662501], [1.643456, 4.550779, 36.671302], [1.637045, 4.564512, 44.683466], [4.577564, 4.074178, 27.956872], [4.565676, 4.078031, 35.972261], [4.556597, 4.089832, 44.028539], [5.382466, 5.742199, 22.30922], [5.31425, 5.50442, 30.353315], [5.310714, 5.505723, 38.370798], [5.294847, 5.524552, 46.408012], [3.414619, 2.835789, 30.387658], [3.403676, 2.837709, 38.404167], [3.362824, 2.820231, 46.43131], [0.014349, 5.728857, 24.360916], [-0.009157, 5.759284, 32.370767], [-0.017152, 5.763364, 40.395613], [2.88819, 2.88213, 24.369792], [2.870343, 2.879784, 32.370767], [2.862792, 2.881456, 40.393602], [2.865993, 2.885304, -0.008725], [-0.006703, 5.755096, 28.36936], [-0.01282, 5.759397, 36.381851], [-0.01833, 5.775617, 44.413316], [2.877283, 2.887542, 28.367642], [2.86668, 2.879897, 36.381851], [2.848415, 2.880211, 44.406448], [2.908163, 5.592489, 26.346818], [2.90346, 5.564193, 34.370125], [2.895181, 5.566499, 42.396752], [5.71967, 2.635801, 26.385551], [5.708241, 2.661557, 34.386513], [5.698171, 2.670479, 42.424075], [2.858691, 0.163309, 22.306772], [2.837576, 0.200378, 30.375891], [2.8299, 0.195601, 38.393577], [2.819844, 0.172306, 46.429442], [0.033473, 3.096787, 30.359408], [0.025119, 3.098237, 38.377189], [0.003986, 3.12635, 46.422403]]}}, "run_times": ["r²SCAN relaxation of a strained layer in the DFT code, 4 runs (20 atoms): 55 to 95 s each on 16 vCPUs (AMD EPYC, Intel Xeon).", "r²SCAN bands and permittivity of a strained layer in the DFT code, 2 runs (20 atoms): 135 to 244 s each on 16 vCPUs (AMD EPYC, Intel Xeon).", "r²SCAN, HSE06, dielectric-dependent hybrid and spin–orbit levels of a strained layer in the DFT code, 2 runs (20 atoms): 162 to 240 s each on 16 vCPUs (AMD EPYC, Intel Xeon).", "r²SCAN relaxation of the superlattice (120 atoms): 181 s on 16 vCPUs (AMD EPYC)."]}